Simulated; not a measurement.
{"formula": "Cs2Hg3F8", "space_group": "C2/m", "property": "refractive index and optical absorption", "method": {"name": "r²SCAN by independent particles, moved to HSE06's gap, without excitons, local fields, phonons or spin–orbit coupling", "program": "dft", "known_error": "In our tests on 54 crystals with direct gaps over 1.2 eV, it missed the refractive index measured below the gap by 3% on average, while Abbe numbers were about a quarter too high, and absorption near the edge was often only half the measured."}, "notes": ["If p, d or f levels of Hg form a band edge, spin–orbit coupling mixes them, which can brighten a weak or forbidden transition, though not one that parity forbids, and can shrink the spread between polarisations.", "The onsets share the error of HSE06's gap. In our tests on 150 semiconductors to which it gave 1 to 4 eV, HSE06 missed the measured gap by 0.3 eV on average, and was up to about 1 eV too narrow in ionic ones.", "The remaining notes are on the crystal's structure and ground state.", "The gap of a halide in r²SCAN is typically 25 to 35% too narrow, by our tests.", "With spin–orbit coupling a gap in r²SCAN is usually too narrow, so it needn't be nearer the real one than the gap without."], "caution": "Some of these results are doubtful; see the notes after them.", "structure": {"cell": {"a": 13.706, "b": 7.27, "c": 6.132, "beta": 109.76}, "sites": [["Cs", "4i", 0.281, 0, 0.828], ["Hg", "2a", 0, 0, 0], ["Hg", "4h", 0, 0.2567, 0.5], ["F", "4i", 0.089, 0, 0.408], ["F", "4i", 0.3923, 0, 0.4919], ["F", "8j", 0.0942, 0.2105, 0.881]], "relaxed_in": "r²SCAN", "starting_structure": "a calculated one from the Alexandria database"}, "values": {"refractive_index_at_long_wavelengths": 1.56, "electronic_permittivity": 2.42, "refractive_index_at_589_nm": 1.58, "refractive_index_at_589_nm_by_polarisation": {"at 7° from a": 1.56, "nearly perpendicular to the ab plane": 1.58, "along b": 1.59}, "birefringence_at_long_wavelengths": 0.028, "birefringence_at_589_nm": 0.032, "abbe_number": 41, "onset_of_direct_absorption_at_1_per_μm_eV": 4.58, "onset_above_band_gap_eV": 0.78, "onset_of_direct_absorption_at_10_per_μm_eV": 5.72, "direct_absorption_at_589_nm_per_μm": 0, "efficiency_of_an_ideal_solar_cell_0.5_μm_thick_by_direct_absorption_percent": 0.0}, "ground_state": {"method": "r²SCAN", "program": "dft", "energy_above_hull_meV_per_atom": 51, "magnetic_order": "none"}, "notes_on_the_results": {"notes": ["Every transition is moved up by 1.30 eV, which makes the least direct gap 4.00 eV, as in HSE06. The band gap in HSE06 is 3.80 eV, and without phonons nothing is absorbed between the two.", "The transition across r²SCAN's least direct gap, at Γ, is forbidden or nearly so: its Kane energy 2|p|²/m is under 0.01 eV. The first transition at that point whose mean Kane energy is 1 eV or more lies 1.49 eV higher.", "Direct absorption that is under 1 per μm, but can still matter in a thick piece, begins at the least direct gap of 4.00 eV.", "Some polarisation reaches 1 per μm at 4.34 eV, and at 5.10 eV all of them do, a spread of 0.77 eV. The first polarisation lies along b and the last at 4° from a, 90° apart. In between, the strongest absorption falls back to 1.8 per μm, at 4.97 eV.", "Up to 11 eV, the mean ε₂, smoothed by 0.1 eV, has peaks of 1.6 at 6.5 eV, 1.2 at 8.6 eV and 1.2 at 9.1 eV.", "Spin–orbit coupling, which is left out, narrows the least direct gap by 0.12 eV, and may move the onsets by as much."]}, "run_times": {"this_property": ["HSE06 single point with band energies (13 atoms, 32 k-points, bands at 3 k-points): 15 s on 16 vCPUs (Intel Xeon).", "r²SCAN single point with independent-particle optics (13 atoms, 60 k-points, 122 bands, k·p interpolation between the k-points): 96 s on 4 vCPUs (Intel Xeon).", "r²SCAN single point with independent-particle optics (13 atoms, 60 k-points, 1 k-point for the optics, 25 empty bands): 29 s on 4 vCPUs (Intel Xeon).", "Together these used 12 vCPU-minutes."]}}